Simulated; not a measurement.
{"formula": "ThV2Al20", "space_group": "Fd-3m", "property": "relaxed structure and formation energy", "method": {"name": "r²SCAN", "program": "our DFT code", "known_error": "On alloys and other crystals with few anions or none in our tests, it missed measured formation enthalpies by 0.05 eV per atom and volumes by 1.5% on average. Its competing phases and elements may have used one too. Put on one zero, their energies agreed within 0.13 meV per atom in nine of ten, but about one magnetic run in fifty ended in another state."}, "notes": ["A learned potential took the relaxation's first steps, and DFT finished it. No distortion of lower symmetry was looked for, except any that an order of spins or orbitals brings, so the crystal may be unstable against one.", "The values with spin–orbit coupling rest on a further run, with no atom moved. All the others leave it out. In our tests on ThN and ThTe, the coupling raised the formation energy by 0.01 eV per atom in our DFT code, but by 0.06 and 0.03 in VASP.", "The hull is built from a list of measured and predicted phases of these elements, in the same method. Most of those were relaxed by a learned potential and then loosely by DFT, which in a few left the potential's cell as it was.", "In our tests the cohesive energies of 22 transition metals missed by 0.4 eV per atom on average, and a compound carries its elements' errors in proportion.", "In our tests the cohesive energies of Th to Cm missed by up to 1 eV per atom.", "The states at the Fermi level are averaged over about 0.1 eV.", "A label such as Al1 counts that element's sites, in the structure's order.", "The formation energy is relative to fcc Th, bcc V and fcc Al.", "Our list of phases has no other structure of this formula, so none was compared.", "Thorium has no stable isotope, so this crystal is radioactive."], "structure": {"origin_choice": 2, "cell": {"a": 14.463}, "sites": [["Th", "8a", 0.125, 0.125, 0.125], ["V", "16d", 0.5, 0.5, 0.5], ["Al", "16c", 0, 0, 0], ["Al", "48f", 0.4879, 0.125, 0.125], ["Al", "96g", 0.0585, 0.0585, 0.3262]], "relaxed_in": "r²SCAN", "before_relaxation": {"source": "a calculated one from the Materials Project", "space_group": "Fd-3m", "origin_choice": 2, "cell": {"a": 14.449}, "sites": [["Th", "8a", 0.125, 0.125, 0.125], ["V", "16d", 0.5, 0.5, 0.5], ["Al", "16c", 0, 0, 0], ["Al", "48f", 0.4879, 0.125, 0.125], ["Al", "96g", 0.0586, 0.0586, 0.3261]]}}, "values": {"formation_energy_eV_per_atom": -0.222, "energy_above_hull_meV_per_atom": 0, "cohesive_energy_eV_per_atom": 4.01, "band_gap_eV": 0.0, "states_at_fermi_level_per_eV_per_atom": 0.34, "unenhanced_sommerfeld_coefficient_mJ_per_K2_per_mol_of_atoms": 0.79, "density_g_per_cm3": 3.84, "volume_Å3_per_atom": 16.44, "magnetic_order": "none", "formation_energy_with_spin_orbit_eV_per_atom": -0.221, "band_gap_with_spin_orbit_eV": 0.0, "states_at_fermi_level_with_spin_orbit_per_eV_per_atom": 0.34, "dimensions_of_bonding": 3, "is_polar": false, "nearest_neighbours_Å": {"V–Al": 2.56, "Al–Al": 2.71, "Th–Al": 3.13}, "neighbours": {"Th": "16 Al (4 at 3.13 and 12 at 3.21 Å)", "V": "12 Al (6 at 2.56 and 6 at 2.78 Å) [icosahedron]", "Al1": "12 Al at 3.10 Å and 2 Th at 3.13 Å", "Al2": "2 V at 2.56 Å and 10 Al (2 at 2.71, 4 at 2.80 and 4 at 2.83 Å)", "Al3": "10 Al at 2.71 to 3.10 Å, 1 V at 2.78 Å and 1 Th at 3.21 Å"}, "lowest_mixture_of_other_formulas": [{"formula": "Al", "share_of_atoms": 0.478}, {"formula": "VAl3", "space_group": "I4/mmm", "share_of_atoms": 0.348, "formation_energy_eV_per_atom": -0.336, "structure_is_from": "the Materials Project"}, {"formula": "ThAl3", "space_group": "P6_3/mmc", "share_of_atoms": 0.174, "formation_energy_eV_per_atom": -0.429, "structure_is_from": "the Materials Project"}], "energy_above_that_mixture_meV_per_atom": -31}, "notes_on_the_results": {"notes": ["The relaxed crystal is itself among the listed phases, one from the Materials Project, and the Materials Project or the COD lists a sample in its space group.", "No lower state came from starting with parallel or opposed spins."]}, "run_times": {"relaxation_and_ground_state": ["The learned potential PET-OMat, first guess at the structure, which DFT may not use (46 atoms): 10 s on 4 vCPUs (AMD EPYC).", "Our DFT code, r²SCAN single point (46 atoms, 16 k-points, spin-polarised): 38 s on 4 vCPUs (AMD EPYC).", "Our DFT code, r²SCAN single point, 6 runs: from 8 s (46 atoms, 4×4×4 k-mesh, light settings) to 65 s (92 atoms, 32 k-points, spin-polarised, light settings) on 16 vCPUs (AMD EPYC), summing to 2.4 min.", "Our DFT code, r²SCAN relaxation (46 atoms, 4×4×4 k-mesh, 5 steps): 17 s on 16 vCPUs (AMD EPYC).", "Our DFT code, r²SCAN single point with band energies (46 atoms, 4×4×4 k-mesh, bands at 32 k-points): 20 s on 16 vCPUs (AMD EPYC).", "Our DFT code, r²SCAN single point with density of states (46 atoms, 3×3×3 k-mesh, 6×6×6 k-mesh for the density of states): 11 s on 16 vCPUs (AMD EPYC).", "Our DFT code, r²SCAN+SOC single point with density of states (46 atoms, 3×3×3 k-mesh, 6×6×6 k-mesh for the density of states): 28 s on 16 vCPUs (AMD EPYC).", "Together these used 62 vCPU-minutes."]}}